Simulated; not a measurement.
{"formula": "(NH4)2S5", "space_group": "P2_1/c", "property": "band gap", "method": {"name": "HSE06, without phonons or spin–orbit coupling, but for the values that name the coupling", "program": "dft", "known_error": ""}, "notes": ["HSE06's band edges were sought on its k-mesh, at points where the ground state's bands lie at or near their edges, and where its own levels pointed to a narrower gap. So a place that symmetry doesn't fix is usually taken from those bands, and is only rough.", "Coordinates of k are in the reciprocal axes of the conventional cell."], "values": {"band_gap_eV": 3.16, "gap_type": "indirect, but nearly direct", "valence_top_at": "zone-boundary point k = (0.5, 0, 0)", "conduction_bottom_at": "near k = (0.49, 0, −0.29)", "least_direct_gap_eV": 3.17, "least_direct_gap_at": "near k = (0.49, 0, −0.29)", "band_gap_with_spin_orbit_eV": 3.16}, "structure": {"cell": {"a": 5.317, "b": 16.006, "c": 9.31, "beta": 105.01}, "sites": [["N", "4e", 0.1462, 0.026, 0.2162], ["N", "4e", 0.2444, 0.1664, 0.5914], ["H", "4e", 0.022, 0.045, 0.2788], ["H", "4e", 0.0812, 0.5315, 0.6712], ["H", "4e", 0.0864, 0.1289, 0.5376], ["H", "4e", 0.1396, 0.0686, 0.131], ["H", "4e", 0.2259, 0.2252, 0.5429], ["H", "4e", 0.2397, 0.1706, 0.7021], ["H", "4e", 0.3351, 0.023, 0.2834], ["H", "4e", 0.4144, 0.1394, 0.5825], ["S", "4e", 0.1755, 0.1459, 0.9291], ["S", "4e", 0.2451, 0.6977, 0.3526], ["S", "4e", 0.2736, 0.5683, 0.073], ["S", "4e", 0.3898, 0.6825, 0.1702], ["S", "4e", 0.4377, 0.6113, 0.5098]], "relaxed_in": "r²SCAN+rVV10", "starting_structure": "a measured one from the Crystallography Open Database"}, "ground_state": {"method": "r²SCAN+rVV10", "program": "dft", "energy_above_hull_meV_per_atom": 0, "band_gap_eV": 2.34, "magnetic_order": "none"}, "notes_on_the_results": {"notes": ["At their nearest, the two edges' k-points lie 0.20 Å⁻¹ apart.", "Spin–orbit coupling doesn't change the gap in r²SCAN on this structure, and so is taken not to change HSE06's."]}, "run_times": {"this_property": ["HSE06 single point with band energies (60 atoms, 12 k-points, bands at 5 k-points): 20 s on 32 vCPUs (AMD EPYC).", "r²SCAN single point, 2 runs (60 atoms): 8 s (12 k-points) and 15 s (56 k-points) on 16 vCPUs (AMD EPYC).", "r²SCAN single point with band energies, 2 runs (60 atoms, 12 k-points): 11 s (bands at 16 k-points) and 20 s (bands at 50 k-points) on 16 vCPUs (AMD EPYC).", "r²SCAN+SOC single point with band energies (60 atoms, 12 k-points, with a search for the band edges over many further k-points): 35 s on 16 vCPUs (AMD EPYC).", "Together these used 34 vCPU-minutes.", "Of these, the runs added for a study of the band edges with spin–orbit coupling (methods run: r²SCAN, r²SCAN+SOC) used 24 vCPU-minutes.", "A calculation may also rest on runs that weren't added for it."]}}